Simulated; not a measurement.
{"formula": "PdAuF5", "space_group": "P-1", "property": "surface energy and band edges", "of": {"face": "(1 0 0)", "terminations": ["F, with F at 0.21 Å and PdAu at 0.76 Å beneath it as cut", "F, with F at 1.13 Å and F at 1.34 Å beneath it as cut"]}, "method": {"name": "r²SCAN on a slab, with HSE06 for the band edges that are marked so", "program": "dft"}, "notes": ["The cut breaks 3.6 Pd–F (2.07 Å) bonds per nm², for the two new faces together.", "The slab's two sides differ, so its energy and stress are their means, and any pair of numbers is in the order of the terminations.", "The slab is bare and stoichiometric. A learned potential (PET-OMat) chose its cut and starting positions, from which r²SCAN relaxed it, with its middle held.", "The values leave out spin–orbit coupling.", "The remaining notes are on the crystal's structure and ground state.", "r²SCAN can choose the wrong magnetic order, or give one to a crystal that really has none."], "caution": "Some of these results are doubtful; see the notes after them.", "structure": {"cell": {"a": 4.147, "b": 5.016, "c": 5.571, "alpha": 91.38, "beta": 101.3, "gamma": 110.84}, "sites": [["Pd", "1a", 0, 0, 0], ["Au", "1g", 0, 0.5, 0.5], ["F", "1d", 0.5, 0, 0], ["F", "2i", 0.1455, 0.3907, 0.8242], ["F", "2i", 0.2005, 0.249, 0.3603]], "relaxed_in": "r²SCAN", "starting_structure": "a calculated one, made by putting other elements into a structure from the Materials Project or the Crystallography Open Database and relaxing it with the learned potential PET-OMat", "slab": {"atoms": 42, "thickness_A": 22.7, "surface_cell": {"a": 5.02, "b": 5.57, "gamma": 91.4}}}, "values": {"mean_surface_energy_J_per_m2": null, "ionisation_energy_eV": null, "electron_affinity_eV": null}, "ground_state": {"method": "r²SCAN", "program": "dft", "energy_above_hull_meV_per_atom": 10, "magnetic_order": "antiferromagnetic"}, "notes_on_the_results": {"notes": ["The slab, or the cell that it's set against, may not have kept the crystal's state of spins and orbitals, since the slab has under a quarter of that cell's gap. So its figures are unreliable, and none is given as a value.", "The remaining notes are on the crystal's structure and ground state.", "Without a U, the gap in r²SCAN of a compound with moments on an open d shell can be several times too narrow."], "on_the_method": {"known_error": "None applies, since it gives no value."}}, "run_times": {"this_property": ["The learned potential PET-OMat, first guess at the structure, which DFT may not use (14 atoms): 8 s on 4 vCPUs (AMD EPYC).", "The learned potential PET-OMat, screening and relaxations of candidate slabs, 4 runs: from 1.8 min (at most 96 atoms, 1 face) to 13 min (at most 96 atoms, 14 faces) on 16 vCPUs (AMD EPYC), summing to 21 min.", "r²SCAN single point, 19 runs (spin-polarised): from 12 s (14 atoms, 160 k-points) to 8.8 min (84 atoms, 60 k-points, cell with vacuum) on 16 vCPUs (AMD EPYC), summing to 45 min.", "r²SCAN relaxation in a fixed cell, 10 runs (spin-polarised, cell with vacuum): from 40 s (42 atoms, 9 k-points, 7 steps) to 7.9 min (84 atoms, 28 k-points, 5 steps) on 16 vCPUs (AMD EPYC), summing to 31 min.", "HSE06 single point with band energies (14 atoms, 36 k-points, bands at 5 k-points, spin-polarised): 29 s on 16 vCPUs (AMD EPYC).", "r²SCAN single point with band energies (14 atoms, 36 k-points, bands at 1 k-point, spin-polarised): 13 s on 4 vCPUs (AMD EPYC).", "r²SCAN single point with band energies, 4 runs (spin-polarised): from 7 s (14 atoms, 96 k-points, bands at 1 k-point) to 12 min (84 atoms, 60 k-points, bands at 22 k-points, cell with vacuum) on 16 vCPUs (AMD EPYC), summing to 18 min.", "HSE06 single point, 4 runs (spin-polarised, cell with vacuum): from 2.6 min (28 atoms, 16 k-points) to 9.6 min (56 atoms, 8 k-points) on 16 vCPUs (AMD EPYC), summing to 18 min.", "Together these used 36 vCPU-hours.", "These runs were for 4 cuts of its faces together."]}}